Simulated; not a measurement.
{"formula": "TiSeS", "space_group": "R3m", "property": "optical response and colour of a metal", "method": {"name": "r²SCAN+rVV10", "program": "dft", "known_error": "In our tests on 21 metals, its reflectance near 633 nm missed the measured one by 4 percentage points in the median, but by 19 to 28 in copper, TiN and AuAl₂, and in an earlier test by 38 in VN."}, "notes": ["The spectrum is that of independent particles, without local fields or spin–orbit coupling. The free electrons' damping isn't calculated, but taken as 0.1 eV. The transitions between bands are smeared by 0.1 eV, and their lifetimes, which would smooth peaks and dips, are left out.", "A reflectance is a flat surface's at normal incidence, and the colour is that of its mirror reflection in daylight. They and ε are means over polarisations. The film is free-standing and has that mean ε, and the sunlight is AM1.5G. The sphere is far smaller than the wavelength, and a value for a range is a mean over photon energy. The dip is the lowest clear local minimum from 390 to 750 nm, and its place is only rough.", "Local fields would change ε most for light polarised perpendicular to its layers."], "caution": "Some of these results are doubtful; see the notes after them.", "structure": {"cell": {"a": 3.476, "c": 18.347}, "sites": [["Ti", "3a", 0, 0, 0], ["Se", "3a", 0, 0, 0.2465], ["S", "3a", 0, 0, 0.7393]], "relaxed_in": "r²SCAN+rVV10", "starting_structure": "a calculated one from the Open Quantum Materials Database"}, "values": {"unscreened_plasma_energy_of_free_electrons_eV": null, "polarisation_of_plasmon_and_onset": "none, as they are those of the mean ε", "lowest_plasmon_eV": null, "interband_onset_eV": 0.37, "reflectance_percent": {"450 nm": 26, "550 nm": 34, "633 nm": 50, "650 nm": 52}, "permittivity_at_633_nm": {"ε1": -1.1, "ε2": 10}, "dip_in_reflectance": {"wavelength_nm": 470, "reflectance_percent": 24}, "interband_ε2": {"0.5 eV": 5.3, "0.75 eV": 9.9, "1 eV": 9.3, "1.25 eV": 10, "1.5 eV": 22, "2 eV": 9.2, "3 eV": 6.0, "5 eV": 9.6}, "plasmonic_quality_−ε1/ε2_at_633_nm": 0.11, "colour_CIELAB": {"L*": 67, "a*": 12, "b*": 15, "C*": 19}, "sunlight_absorbed_by_an_opaque_piece_percent": 59, "daylight_through_a_10_nm_film_percent": 52, "width_of_hyperbolic_range_eV": 0.0, "absorption_of_a_small_sphere_in_water_um2_per_um3": {"400 to 700 nm": 16, "700 to 1350 nm": 2.5}, "mean_interband_ε2_from_800_to_2500_nm": 11}, "ground_state": {"method": "r²SCAN+rVV10", "program": "dft", "energy_above_hull_meV_per_atom": 9, "magnetic_order": "none"}, "notes_on_the_results": {"notes": ["In this method it is a semimetal, whose few free carriers depend on how the Fermi level is smeared. Their plasma energy comes out about 1.3 eV (1.6 across c and 0.5 along c), which is too rough to count as a value, and the plasmon gets none either.", "Up to 8 eV, the mean ε₂ of the transitions between bands has local peaks of 30 at 1.6 eV, 12 at 4.2 eV and 6.0 at 6.0 eV. It first reaches 1 at 0.37 eV.", "At 633 nm, by axis, ε is −6.5 + 11i across c and 9.7 + 7.4i along c. Depending on the polarisation, it reflects 59% across c and 33% along c, a contrast of 26 points.", "Between 0.5 and 5 eV, a small sphere of it in water absorbs with its most prominent peak at 2.22 eV, where its cross-section for each volume is 24 μm² per μm³ and ε is −1.1 + 6.6i for the polarisation that absorbs most. By 5 eV that cross-section has risen further, to 53. The sphere's plasmon needs ε₁ near −3.5 and a small ε₂.", "From 1.65 eV to 2.28 eV, ε₁ is negative for one polarisation and positive for another, and that is the widest of several such stretches. But to count as hyperbolic it has to be larger in size than ε₂ in both, and no such range is 0.05 eV wide. Within that stretch it comes nearest at 1.92 eV, where ε is −7.5 + 13i across c and 10 + 7.3i along c.", "The remaining notes are on the crystal's structure and ground state.", "The crystal lies 9 meV per atom above another structure of this formula, one from the Materials Project in space group P3m1."]}, "run_times": {"this_property": ["r²SCAN+rVV10 single point with independent-particle optics (3 atoms, 1,323 k-points, 41 bands, k·p interpolation between the k-points): 30 s on 4 vCPUs (AMD EPYC)."]}}